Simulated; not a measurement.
{"formula": "GeAs4Te7", "space_group": "P-3m1", "property": "surface energy and band edges", "of": {"face": "(0 0 0 1)", "terminations": ["Te, with As at 1.58 Å, Te at 3.41 Å and As at 5.24 Å beneath it as cut", "Te, with As at 1.56 Å, Te at 3.42 Å and Ge at 5.17 Å beneath it as cut"]}, "method": {"name": "r²SCAN+rVV10 on a slab, with HSE06 for the band edges that are marked so", "program": "dft", "known_error": "In our tests on ten faces, ionisation energies were on average 0.4 eV off in HSE06 and 0.8 in r²SCAN, and up to 1.1 and 1.7 too low (MgO), and seven faces' affinities 0.3 and 0.4 eV off on average, and up to 0.9 and 1.2; the surface energy is untested."}, "notes": ["Layers, chains or molecules can stay where the learned potential left them, with forces under the limit, so the outer atoms' moves are unsure.", "The cut breaks no bond between nearest neighbours.", "The slab's two sides differ, so its energy and stress are their means, and any pair of numbers is in the order of the terminations.", "The slab is bare and stoichiometric. A learned potential (PET-OMat) chose its cut and starting positions, from which r²SCAN+rVV10 relaxed it, with its middle held. A reconstruction may have been missed.", "The remaining notes are on the crystal's structure and ground state.", "The ground state's two gaps alone don't show whether spin–orbit coupling has inverted the bands.", "With spin–orbit coupling a gap in r²SCAN+rVV10 is usually too narrow, unless the bands are inverted, so it needn't be nearer the real one than the gap without."], "caution": "Some of these results are doubtful; see the notes after them.", "structure": {"cell": {"a": 4.076, "c": 23.197}, "sites": [["Ge", "1a", 0, 0, 0], ["As", "2d", "1/3", "2/3", 0.1554], ["As", "2d", "1/3", "2/3", 0.4211], ["Te", "1b", 0, 0, 0.5], ["Te", "2c", 0, 0, 0.2228], ["Te", "2d", "1/3", "2/3", 0.6471], ["Te", "2d", "1/3", "2/3", 0.9248]], "relaxed_in": "r²SCAN+rVV10", "starting_structure": "a calculated one from the Materials Project", "slab": {"atoms": 24, "thickness_A": 46.4, "surface_cell": {"a": 4.08, "b": 4.08, "gamma": 120.0}}}, "values": {"mean_surface_energy_J_per_m2": 0.18, "cleavage_energy_meV_per_A2": 21.9, "ionisation_energy_eV": [4.73, 4.67], "electron_affinity_eV": [4.4, 4.34], "ionisation_energy_hse06_eV": [4.79, 4.73], "electron_affinity_hse06_eV": [4.27, 4.21], "mean_tensile_surface_stress_averaged_over_directions_N_per_m": 0.4, "outer_atoms_move_out_from_slab_middle_A": [{"Te": 0.06}, {"Te": -0.01}]}, "ground_state": {"method": "r²SCAN+rVV10", "program": "dft", "energy_above_hull_meV_per_atom": 21, "magnetic_order": "none"}, "notes_on_the_results": {"notes": ["The values leave out spin–orbit coupling, which takes the crystal's gap from 0.33 to 0.14 eV, and can move both band edges. If it inverts the bands, the real face may have states that cross the gap.", "The remaining notes are on the crystal's structure and ground state.", "In r²SCAN+rVV10, a gap as narrow as this crystal's is often half the real one, or less."]}, "run_times": {"this_property": ["The learned potential PET-OMat, first guess at the structure, which DFT may not use (12 atoms): 6 s on 4 vCPUs (AMD EPYC).", "The learned potential PET-OMat, screening and relaxations of candidate slabs (at most 128 atoms, 14 faces): 3.9 min on 16 vCPUs (Intel Xeon).", "r²SCAN+rVV10 single point, 2 runs (24 atoms, 49 k-points, cell with vacuum): 40 to 59 s each on 16 vCPUs (AMD EPYC).", "r²SCAN+rVV10 single point, 3 runs (12 atoms): from 32 s (98 k-points) to 53 s (49 k-points, cell with vacuum) on 4 vCPUs (AMD EPYC), summing to 2.1 min.", "r²SCAN+rVV10 relaxation in a fixed cell, 2 runs (36 k-points, cell with vacuum): 34 s (12 atoms, 3 steps) and 2.1 min (24 atoms, 4 steps) on 16 vCPUs (AMD EPYC).", "r²SCAN+rVV10 single point with band energies (24 atoms, 49 k-points, bands at 16 k-points, cell with vacuum): 79 s on 16 vCPUs (AMD EPYC).", "r²SCAN+rVV10 single point with band energies (12 atoms, 98 k-points, bands at 1 k-point): 18 s on 4 vCPUs (AMD EPYC).", "HSE06 single point with band energies (12 atoms, 98 k-points, bands at 7 k-points): 5.0 min on 16 vCPUs (AMD EPYC).", "HSE06 single point (12 atoms, 16 k-points, cell with vacuum): 43 s on 16 vCPUs (AMD EPYC).", "Together these used 4.2 vCPU-hours."]}}